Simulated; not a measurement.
{"formula": "Mg6Pt5Ga", "space_group": "Immm", "property": "Bader charges", "method": {"name": "r²SCAN, with Bader's analysis of the density", "program": "our DFT code", "known_error": "In our tests on over 100 crystals, our DFT code's and VASP's mean charges of an element differed by 0.01 e in the median, and by about 0.3 e at most, in perchlorates, where our DFT code's match a calculation with all the electrons."}, "notes": ["Sites are numbered by element in the order of the structure's list, and are given only where an element's atoms differ by 0.05 e or more.", "A Bader charge is not an oxidation state: in a salt it's usually smaller, and in an alloy it also counts how the atoms share the space.", "Our own script averages the atoms' charges, and gives any maximum of the density on a bond between two like atoms of a non-metal or metalloid to those atoms.", "Electrons between the atoms, as in an electride, count as an atom's unless the density has a maximum there.", "The values leave out spin–orbit coupling."], "values": {"mean_charges_e": {"Mg": 1.6, "Pt": -1.88, "Ga": -0.22}, "charges_of_unlike_sites_e": {"Pt1": -2.12, "Pt2": -1.84, "Pt3": -1.8}, "mean_basin_volumes_Å3": {"Mg": 5.4, "Pt": 27.8, "Ga": 18.9}}, "structure": {"cell": {"a": 4.16, "b": 7.63, "c": 11.97}, "sites": [["Mg", "4g", 0, 0.2202, 0], ["Mg", "8l", 0, 0.2684, 0.3291], ["Pt", "2b", 0, 0.5, 0.5], ["Pt", "4i", 0, 0, 0.1802], ["Pt", "4j", 0.5, 0, 0.3547], ["Ga", "2c", 0.5, 0.5, 0]], "relaxed_in": "r²SCAN", "starting_structure": "a calculated one from the Alexandria database"}, "ground_state": {"method": "r²SCAN", "program": "our DFT code", "energy_above_hull_meV_per_atom": 68, "magnetic_order": "none"}, "run_times": {"this_property": ["Our DFT code, r²SCAN single point with Bader charges (12 atoms, 540 k-points): 10 s on 16 vCPUs (AMD EPYC)."]}}